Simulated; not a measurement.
{"formula": "Ca2SnGe2", "space_group": "P4/mbm", "property": "phonon-limited electrical resistivity", "method": {"name": "Harmonic phonons and their coupling to the electrons by linear response in PBEsol, with spin–orbit coupling, and then the Boltzmann equation, whose result our own script scales to the converged plasma energy", "program": "dft", "known_error": "In our tests on 16 heavy metals it gave 0.6 to 1.3 times the measured resistivities, and typically 0.85 times."}, "notes": ["The mesh of phonons stands for a supercell 14 Å wide. The electrons' smearing of 0.4 eV, with which the phonons were calculated, can hide a weak charge-density wave. For the sums over the Fermi surface, the phonons and their coupling were interpolated onto a much denser mesh.", "The resistivity that is given without an axis is the inverse of the conductivity's mean over directions, the mean free path is a mean too, and the plasma energy a root mean square.", "In our tests on 19 superconductors, which were without spin–orbit coupling, λ in PBEsol missed the value inferred from experiment by a factor of 1.4 on average.", "It's in PBEsol since we don't run r²SCAN's linear response with spin–orbit coupling."], "caution": "Some of these results are doubtful; see the notes after them.", "values": {"resistivity_300K_microohm_cm": 34, "resistivity_by_axis_300K_microohm_cm": {"a": 30, "c": 50}, "resistivity_rise_300K_percent_per_K": 0.35, "resistivity_77K_microohm_cm": 6.5, "resistivity_of_8nm_wire_along_best_of_three_axes_300K_microohm_cm": 46, "current_weighted_mean_free_path_300K_nm": 5.9, "drude_lifetime_300K_fs": 8.4, "electronic_thermal_conductivity_by_wiedemann_franz_300K_W_per_m_K": 21, "plasma_energy_eV": 4.1, "plasma_energy_by_axis_eV": {"a": 4.5, "c": 3.2}, "root_mean_square_fermi_speed_1e6_m_per_s": 0.63, "states_of_both_spins_at_fermi_level_per_eV_per_atom": 0.39, "electron_phonon_coupling_lambda": 0.49, "transport_electron_phonon_coupling": 0.5, "phonon_energy_below_which_half_of_the_transport_coupling_lies_meV": 13, "phonon_energy_below_which_half_of_the_resistivity_at_77K_lies_meV": 11}, "structure": {"cell": {"a": 7.414, "c": 4.457}, "sites": [["Ca", "4g", 0.1773, 0.6773, 0], ["Sn", "2b", 0, 0, 0.5], ["Ge", "4h", 0.381, 0.881, 0.5]], "relaxed_in": "r²SCAN", "starting_structure": "a calculated one from the Materials Project"}, "ground_state": {"method": "r²SCAN", "program": "dft", "energy_above_hull_meV_per_atom": 19, "magnetic_order": "none"}, "notes_on_the_results": {"notes": ["The values aren't for the structure given, but for the one to which it relaxes again in PBEsol without spin–orbit coupling, where its volume is 2.7% smaller.", "In μΩ cm, the resistivity is 1207 times the transport coupling, λ_tr, over the square of the plasma energy in eV, times 0.97 for how fully 300 K excites the phonons, and times 1.00 for the rest: the current favours the states that scatter least, and the bands change within kT of the Fermi level. The rise with temperature and the value at 77 K are by Ziman's formula, which at 77 K lay 10 to 80% above the full Boltzmann equation in our tests.", "The wire is a square one along a, the best of three directions at right angles, whose walls scatter every electron diffusely. Wires in other directions may differ: in our two tests on cubic metals, they gave up to 7% more in NiAl, and about twice as much in ReO₃.", "The mean free path isn't scaled to the converged plasma energy, and its convergence with the mesh for the Fermi surface wasn't checked. With an eighth of the points on the mesh for the Fermi surface, the resistivity comes out 2% lower, and the wire's differs by under 1%. The full mesh's density of states is within 3% of the converged one. The phonons' own mesh wasn't refined. At q = (0.5, 0, 0) and q = (0.5, 0, 0.5) in the reciprocal axes of the cell that is given, where a distortion would double the primitive cell, the phonons are merely interpolated, so an instability there could be missed."]}, "run_times": {"this_property": ["PBEsol single point, 2 runs (10 atoms): 5 s (45 k-points) and 12 s (350 k-points) on 4 vCPUs (AMD EPYC).", "PBEsol relaxation (10 atoms, 160 k-points, 5 steps): 14 s on 4 vCPUs (AMD EPYC).", "PBEsol+SOC DFPT electron–phonon coupling with its ground state, Boltzmann resistivity and Eliashberg equations (10 atoms, 64 k-points, 8-point q-mesh, 1,728-point fine k- and q-mesh): 1.9 h on 60 vCPUs (Intel Xeon).", "Together these used 112 vCPU-hours."]}}